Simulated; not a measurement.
{"material": "amorphous Ge₂₉As₂₂Se₂₇S₂₂", "nominal_atomic_percent": {"As": 22.0, "Ge": 29.0, "S": 22.0, "Se": 27.0}, "how_its_cells_were_made": "A learned potential (a NEP) cooled 6 melts of about 100 atoms (starting temperature 1200 K) at 0.7 K/ps, under 0.3 GPa, and another, PET-MAD, annealed them. VASP, in r²SCAN+rVV10 without spin, then relaxed each glass's atoms and volume at 0 K. The melts were cooled under a load, which was chosen to bring six trial glasses near their measured densities. So fast a quench leaves more disorder than a real glass has, and the composition may really crystallise or unmix.", "cells": 6, "density": {"method": "The volume that VASP's r²SCAN+rVV10 gave after the learned potential's quench.", "known_error": "It was about 4% under the measured density in 32 chalcogenide glasses and films.", "g_per_cm3": 4.01}, "thermal_conductivity": {"method": "Calculated by the harmonic theory of Allen and Feldman, in r²SCAN+rVV10 without spin, by our plane-wave PAW DFT code. That relaxed each cell's atoms again at its volume, to 0.003 eV/Å, and found its force constants by perturbation theory, at 300 eV and Γ. They were interpolated to 4×4×4 wavevectors, with the long-ranged forces of the Born charges. Those forces are left out in cell 4, where the filled and empty levels at that k-point, which may be a defect's, lie within 0.5 eV, and the levels there are smeared by 0.05 eV. A mode's diffusivity sums its couplings to the others by the heat flux, and we gave that sum's delta function a Gaussian's standard deviation of 0.49 to 0.51 meV, which is four spacings of the lower half of the modes. The modes have Bose–Einstein statistics, and the structure is frozen at every temperature. Anharmonicity, the long free paths of sound waves, any electrons' heat and a film's interfaces are left out.", "known_error": "It usually reads low, and it failed its check on changes. For about 35 chalcogenide glasses and films at room temperature, it gave a median of about 0.75 of the measured value, and 0.6 to 1.15 for eight in ten. Most bulk selenides read about 0.7, as did Ge₂Sb₂Te₅, the best-measured film, while one laboratory's films and two Te-rich glasses mostly read high. It followed the changes among bulk Ge–Ga–Se glasses, but among like tellurides it did worse than assuming none. Other temperatures are unchecked, and many such glasses soften or crystallise below 600 K.", "numerical_tests": "In tests on about ten chalcogenide cells, another k-point moved the value at 300 K by up to 4%, and the recommended 500 eV by about 1% at most. Leaving out the Born charges' forces lowered it by 2 to 6%. VASP's force constants, with our own sum, gave 7% more in one cell. Twice the atoms moved GeSe₂'s by −1 ± 3%.", "cautions": ["Some of these results are doubtful; see the notes after them."], "at_300_k_w_per_m_k": 0.171, "its_standard_error_over_the_cells": 0.008, "by_cell_at_300_k_w_per_m_k": {"1": 0.202, "2": 0.184, "3": 0.161, "4": 0.169, "5": 0.164, "6": 0.145}, "thermal_diffusivity_at_300_k_mm2_per_s": 0.121, "by_temperature_w_per_m_k": {"100 K": 0.149, "150 K": 0.161, "200 K": 0.166, "250 K": 0.169, "300 K": 0.171, "400 K": 0.172, "500 K": 0.173, "600 K": 0.174}, "notes_on_the_results": {"cautions": ["In cell 4, some interpolated modes away from Γ are imaginary, and are left out."]}}, "minimum_thermal_conductivity": {"method": "Cahill and Pohl's formula, for comparison, with the speeds of sound from Voigt's averages of VASP's r²SCAN+rVV10 elastic constants. For those a learned potential proposed how the ions follow a strain.", "known_error": "It reads high. For about 35 chalcogenides, the value at 300 K was a median 1.3 times the measured one, and 1.1 to 2.1 for eight in ten. Such cells' Young's moduli average about 14% under the measured ones, so the speeds are probably a little low.", "longitudinal_and_transverse_speeds_km_per_s": [2.65, 1.47], "at_300_k_w_per_m_k": 0.34, "at_high_temperature_w_per_m_k": 0.34}, "thermodynamics": {"method": "Our harmonic sums over the same r²SCAN+rVV10 modes of our DFT code, at constant volume.", "known_error": "They weren't checked against measurements. They leave out anharmonicity, expansion, the glass transition and the configurational entropy.", "heat_capacity_j_per_g_k": {"100 K": 0.233, "150 K": 0.291, "200 K": 0.322, "250 K": 0.34, "300 K": 0.35, "400 K": 0.362, "500 K": 0.368, "600 K": 0.371}, "vibrational_entropy_at_300_k_j_per_k_and_mole_of_atoms": 36.1, "zero_point_energy_mev_per_atom": 32.7}, "vibrations": {"method": "Our sums over the same harmonic r²SCAN+rVV10 modes and Allen–Feldman diffusivities of our DFT code, with the cells pooled. A participation ratio is 1 where all atoms share a mode's energy equally.", "known_error": "They weren't checked against measurements. In four cells of various glasses, VASP's wavenumbers agreed within about 5 cm⁻¹ (root mean square). So small a cell describes the lowest band poorly, and overstates a localised mode's participation ratio.", "columns": ["per cent of the modes", "their mean diffusivity in mm²/s", "per cent of the conductivity at 300 K", "their mean participation ratio at Γ", "per cent of the infrared intensity at Γ, by the Born charges of cells 1, 2, 3, 5 and 6"], "by_wavenumber_per_cm": {"0 to 50": [10.7, 0.375, 35.7, 0.41, 1.2], "50 to 100": [21.3, 0.198, 37.2, 0.44, 3.9], "100 to 150": [17.4, 0.11, 16.5, 0.37, 7.0], "150 to 200": [9.4, 0.04, 3.2, 0.18, 7.2], "200 to 250": [14.4, 0.028, 3.2, 0.15, 16.7], "250 to 300": [11.9, 0.026, 2.4, 0.12, 17.7], "300 to 350": [5.7, 0.016, 0.7, 0.06, 18.7], "350 to 400": [7.4, 0.021, 1.0, 0.06, 23.3], "400 to 450": [1.7, 0.006, 0.1, 0.03, 4.3]}}, "dielectric_response": {"method": "Perturbation theory in r²SCAN+rVV10 by our DFT code, on one shifted k-point, with the ions' part from the harmonic modes at Γ. One soft mode can dominate that part in a cell, so these are medians over cells 1, 2, 3, 5 and 6.", "known_error": "These weren't checked against measurements, and defect levels in a quenched cell's gap can inflate them. In 99 chalcogenide cells the electronic constant was a median 6% above that of a method in VASP, and the static one 9%. In cells 1 and 3, the program warned that the k-points may be too few for this response.", "electronic_dielectric_constant": 7.85, "static_dielectric_constant": 11.9, "mean_born_charges_e": {"As": 0.25, "Ge": 2.28, "S": -1.65, "Se": -1.36}}, "run_times": ["r²SCAN+rVV10 relaxation, perturbation theory with a field and Allen–Feldman sums in our DFT code, 5 runs (100 atoms): 791 to 904 s each on 16 vCPUs (AMD EPYC).", "r²SCAN+rVV10 relaxation, perturbation theory and Allen–Feldman sums in our DFT code (100 atoms): 738 s on 16 vCPUs (AMD EPYC)."]}